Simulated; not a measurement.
{"formula": "Zn4Se3S", "space_group": "P-43m", "property": "point defect", "of": {"defect": "F on S's site"}, "method": {"name": "DD-RSH-CAM supercell at one k-point, with the atoms relaxed from where r²SCAN left them after a search in PBEsol, and corrected for its size, with r²SCAN's changes of energy in a larger supercell of 96 atoms", "program": "VASP 6.6.1, with our DFT code for the band gap and the permittivities, and pydefect 0.10.1 for the correction", "known_error": "Seventeen donors' levels were 0.19 eV from measured ones on average, but the six deeper than 0.1 eV were 0.4 off and the worst 1.7; those tests had no larger supercell and no relaxation in the hybrid."}, "notes": ["Charges from +1 to −1 were calculated, in a supercell of 48 atoms whose images lie 9.7 Å apart. There, at one mean-value k-point, away from Γ, VASP relaxed nine defect structures with PBEsol, and then, with r²SCAN, the best at each charge that the defect held. A relaxation stops, often at its first step in the second functional, once it is predicted to gain under 4 meV more in the first or 8 meV in the second, and that gain is counted. One that runs out of steps may have up to 50 meV left. The size correction (after Kumagai and Oba) uses a static permittivity of 9.3.", "Only the nearest neighbours are listed, so longer bonds may be left out.", "The remaining notes are on the crystal's structure and ground state.", "The gap in r²SCAN is typically 20 to 30% too narrow, by our tests."], "values": {"host_band_gap_eV": 3.23, "stable_charges": [1, -1], "transition_levels": [{"charges": "+1/-1", "above_valence_band_eV": 2.57, "below_conduction_band_eV": 0.67}]}, "structure": {"cell": {"a": 5.597}, "sites": [["Zn", "4e", 0.2436, 0.2436, 0.2436], ["Se", "3c", 0, 0.5, 0.5], ["S", "1a", 0, 0, 0]], "relaxed_in": "r²SCAN", "starting_structure": "an ordered model of a disordered alloy, made by putting other elements into a structure from the Materials Project or the Crystallography Open Database and relaxing it with the learned potential PET-OMat"}, "ground_state": {"method": "r²SCAN", "program": "our DFT code", "energy_above_hull_meV_per_atom": 7, "magnetic_order": "none"}, "notes_on_the_results": {"notes": ["VASP then relaxed the perfect cell and four of the defect's structures in DD-RSH-CAM, on the same lattice. The perfect cell's atoms moved by up to 0.01 Å, which gained 0.00 eV, and the defect's structures were given the same moves beforehand. The valence-band top is the perfect cell's highest level, moved by r²SCAN's step from its k-point to the true top. The gap of 3.23 eV is DD-RSH-CAM's by our DFT code on r²SCAN's structure, plus the 0.01 eV by which relaxing widened it at the cell's k-point. DD-RSH-CAM's share of exact exchange falls from 100% at short range to 16% at long range, which is the inverse of the crystal's electronic permittivity, and is half way between at 0.4 Å.", "With r²SCAN, VASP also relaxed the states that are stable or nearly so in a larger supercell, of 96 atoms whose images lie 13.7 Å apart, and corrected them likewise. That changed their energies by +0.01 eV at +1, −0.02 eV at 0 and −0.03 eV at −1. DD-RSH-CAM wasn't run in that cell, and its energies at those charges are given the same changes.", "As the Fermi level rises through the gap, the defect's charge goes from +1 to −1. (+1/−1) lies 2.57 eV above the valence-band top and 0.67 eV below the conduction-band bottom. It takes more than one electron at once (negative U), and there the charge 0 lies 0.35 eV higher.", "Counting from the valence-band top, the study from r²SCAN's energies, in HSE06's gap of 2.6 eV, has (+1/−1) at 2.10 eV. That puts (+1/−1) 0.49 eV below HSE06's conduction-band bottom.", "At a charge of +1, it has 2 Zn at 2.00 Å, where S had 4 Zn at 2.36 Å, and lies 0.6 Å off the site. At a charge of −1, it has 2 Zn at 1.96 Å, where S had 4 Zn at 2.36 Å, and lies 1.2 Å off the site.", "The defect's own relaxation in DD-RSH-CAM gained 0.03 eV at +1, 0.03 eV at 0 and 0.04 eV at −1.", "The following capture's numbers are only for information, and aren't settled, since one of its two states isn't counted as stable. At a charge of −1 the defect can capture a hole from the valence-band top, which frees 2.22 eV. The atoms then move, by 4.9 amu^½ Å in mass-weighted distance, and give 0.77 eV to phonons, so the emission peaks at 1.45 eV. Of that relaxation, 0.10 eV is the correction for the cell's size, mostly for the ions' polarisation beyond it. The motion and its forces are only those within the cell. By the forces that set off that motion, the phonons' mean energy is 23 meV, and so the Huang–Rhys factor is 33. That makes the band 0.32 eV wide at half its height in the cold, and 0.48 eV at 300 K. The two states' parabolas cross 0.68 eV up, which is the classical barrier to capture without light. Any error in DD-RSH-CAM's gap passes into these energies. This capture is at the level (0/−1), 2.22 eV above the valence-band top and 1.02 eV below the conduction-band bottom. That isn't among the levels above, since the state at a charge of 0 misses being stable by 0.35 eV where it comes nearest. In that state, with one unpaired electron and 50% of the atoms' spin on two Zn, it has 2 Zn at 2.02 Å, where S had 4 Zn at 2.36 Å, and lies 0.8 Å off the site."]}, "run_times": {"this_property": ["Our DFT code, r²SCAN DFPT permittivity and Born charges with their ground state (8 atoms, 5×5×5 k-mesh, 5×5×5 k-mesh for the density and further k-points of its own for the field's response): 40 s on 4 vCPUs (Intel Xeon).", "Our DFT code, RPA@r²SCAN dielectric matrix at one q-point with its ground state (8 atoms, 4 k-points, 732 empty bands, 150 eV screening cutoff): 12 s on 16 vCPUs (AMD EPYC).", "Our DFT code, DD-RSH-CAM single point (8 atoms, 54 k-points): 19 s on 16 vCPUs (AMD EPYC).", "Our DFT code, r²SCAN single point (8 atoms, 54 k-points): 5 s on 4 vCPUs (AMD EPYC).", "Our DFT code, HSE06 single point (8 atoms, 54 k-points): 9 s on 16 vCPUs (AMD EPYC).", "Our DFT code, r²SCAN single point with band energies (8 atoms, 108 k-points, bands at 4 k-points): 7 s on 4 vCPUs (AMD EPYC).", "Our DFT code, r²SCAN DFPT Γ-point phonons, permittivity and Born charges with their ground state (8 atoms, 5×5×5 k-mesh, 5×5×5 k-mesh for the density and further k-points of its own for the field's response): 20 s on 16 vCPUs (AMD EPYC).", "pydefect, finite-size charge corrections, 16 runs: 2 s each on 4 vCPUs (AMD EPYC), summing to 32 s.", "Its runs, timed or not, include those on the perfect crystal, and the semilocal search for the defect's structures."]}}